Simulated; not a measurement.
{"material": "amorphous B₇₀N₃₀ at 2.230 g/cm³", "family": "covalent amorphous films", "design": {"base": "B", "second": "N", "second_percent": 30, "third": null, "third_percent": 0, "fourth": null, "fourth_percent": 0, "packing": 72}, "nominal_atomic_percent": {"B": 70.0, "N": 30.0}, "method": "One cell of this glass, which learned potentials quenched from the melt and DFT then relaxed. One cell's values scatter about the glass's. Springs hindered gas molecules from forming while it was hot, and where there is Si they also hinder any O from bonding to C or H. The density is an input. So fast a quench leaves far more dangling bonds than a real film has, and the composition may really crystallise or unmix. VASP then calculated the cells in r²SCAN+rVV10 at one k-point, without spin. A cell counts as relaxed if no force is over 0.15 eV/Å. A learned potential proposes how the ions follow a strain or a field, and directions in which it slides are pinned. That can leave one cell's modulus a fifth too high. The moduli are Voigt's averages, an upper bound. Neighbours are counted within 0.4 Å of the sum of their covalent radii but not across four-membered rings, and their means are over the atoms other than hydrogen. The mean bond length averages each kind of bond's median, and leaves out bonds to hydrogen. The formation energy is from the elements' crystals and molecules, whose runs had their own cutoff and k-meshes, with no correction. The electrons' responses are plain r²SCAN's. The spectrum is of independent electrons on a finer mesh, with the empty bands raised by HSE06's shift. The index is at 633 nm, from ε∞ in a finite field, with that spectrum's dispersion. A defect's absorption can pull a cell's index below √ε∞.", "check_against_measurements": {"summary": "Against measurements on deposited films, at their measured densities, this method's mean error, and its root-mean-square error in a change, were: Young's modulus 15% high and 31% (9 cases, and 4 with no value); index 31% high and 76% (10 cases, and 7 with no value); dielectric constant κ 4% low and 23% (13 cases, and 1 with no value). Over amorphous materials of all sorts, they were 1% high and 2% for 50 bond lengths, and 1% high and 13% for 53 coordination numbers. The index did no better than predicting no change. No formation energy or thermal conductivity was compared.", "properties": {"Young's modulus": {"bar": "missed, with an error in a change of 31%, against a bar of 22% and 143% for predicting no change", "least_change_taken_as_resolved": "37%"}, "dielectric constant κ": {"bar": "missed, with an error in a change of 23%, against a bar of 15% and 40% for predicting no change", "least_change_taken_as_resolved": "27%"}, "mean bond length": {"bar": "missed, with an error in a change of 2.7% among films, against a bar of 2% and 22% for predicting no change", "least_change_taken_as_resolved": "4%"}, "mean coordination number": {"bar": "missed, with an error in a change of 13% (15% among films), against a bar of 10% and 69% for predicting no change", "least_change_taken_as_resolved": "17%"}}, "failed": {"refractive index": "an error in a change of 76%, against a bar of 3.5% and 18% for predicting no change"}}, "atoms_in_the_cell": {"B": 70, "N": 30}, "density_g_per_cm3": 2.23, "youngs_modulus_gpa": 230.907, "mean_coordination": 3.98, "mean_bond_length_angstrom": 1.631, "formation_energy_ev_per_atom": -0.392, "pressure_gpa": -3.176, "bulk_modulus_gpa": 131.607, "shear_modulus_gpa": 95.607, "hse06_gap_between_levels_at_gamma_ev": 1.066, "failures": ["It gave no response to a field. Its ε∞ was very uneven or far too large, as a level in the gap can make it, and is left out."], "structure_from_the_learned_potential": {"cubic_cell_side_angstrom": 9.57, "positions_angstrom": {"B": [[2.588, 8.165, 5.148], [8.341, 4.093, 1.544], [5.303, 7.837, 8.914], [4.047, 4.535, 2.964], [7.73, 8.478, 6.981], [8.679, 5.934, 9.545], [4.036, 7.564, 5.918], [1.474, 6.361, 8.864], [4.67, 3.351, 1.903], [4.673, 2.392, 8.631], [9.247, 1.357, 6.95], [6.896, 5.124, 6.808], [5.743, 1.104, 0.702], [2.32, 7.793, 8.763], [4.406, 1.68, 3.056], [1.262, 2.657, 5.328], [0.035, 2.164, 0.954], [5.436, 0.239, 6.357], [6.947, 7.727, 9.134], [4.66, 7.454, 0.95], [2.149, 0.931, 3.646], [5.375, 4.83, 5.769], [6.658, 6.02, 1.588], [2.367, 2.287, 0.092], [3.83, 9.188, 6.349], [9.108, 3.817, 6.644], [9.058, 9.358, 6.066], [9.517, 9.475, 1.537], [2.951, 0.173, 1.438], [5.014, 9.477, 8.075], [7.563, 6.804, 6.392], [0.482, 5.035, 4.943], [3.169, 4.441, 8.766], [5.061, 6.431, 5.028], [1.169, 0.423, 9.205], [3.874, 8.089, 7.798], [0.989, 0.109, 7.061], [5.378, 4.534, 7.551], [3.45, 6.713, 4.552], [6.171, 2.024, 4.645], [8.123, 6.817, 4.566], [0.9, 4.261, 0.214], [8.093, 8.104, 3.306], [2.926, 5.828, 3.211], [2.77, 4.411, 4.225], [8.637, 0.39, 3.149], [9.449, 8.063, 8.866], [7.722, 9.219, 1.946], [4.365, 6.605, 8.257], [5.525, 4.94, 4.079], [0.886, 8.334, 5.617], [3.083, 8.06, 1.203], [0.226, 6.88, 3.07], [7.091, 2.794, 7.704], [1.593, 7.464, 0.865], [0.8, 0.207, 3.031], [1.865, 6.87, 2.447], [7.962, 0.5, 9.148], [8.614, 7.617, 1.672], [6.653, 5.918, 5.195], [1.411, 8.341, 3.817], [4.371, 3.671, 4.607], [8.089, 2.029, 3.021], [9.265, 6.258, 7.011], [4.642, 6.182, 3.18], [6.798, 4.151, 3.382], [9.411, 8.975, 4.296], [8.941, 7.604, 6.045], [7.426, 0.541, 6.564], [2.325, 0.485, 6.056]], "N": [[5.394, 6.656, 1.924], [2.375, 0.868, 0.317], [8.057, 8.583, 8.54], [7.225, 4.771, 2.14], [5.19, 2.119, 1.74], [0.184, 5.072, 6.368], [7.173, 2.795, 3.842], [4.241, 5.212, 8.225], [1.458, 3.94, 4.619], [9.418, 0.876, 0.266], [3.397, 3.015, 8.982], [1.127, 8.801, 8.348], [3.29, 0.898, 2.738], [1.179, 2.926, 0.55], [0.179, 2.581, 6.316], [4.764, 2.262, 4.329], [9.339, 5.973, 4.11], [6.383, 1.016, 5.639], [9.144, 4.754, 0.545], [2.078, 1.498, 5.024], [9.547, 6.563, 8.504], [0.199, 8.098, 0.816], [5.012, 1.028, 9.036], [7.842, 1.444, 7.817], [1.891, 5.006, 9.094], [5.699, 3.153, 8.009], [7.529, 6.688, 0.55], [6.987, 0.387, 0.82], [8.654, 2.734, 1.875], [7.763, 3.896, 7.114]]}}, "structure_relaxed_by_dft": {"cubic_cell_side_angstrom": 9.57, "positions_angstrom": {"B": [[2.372, 7.844, 5.099], [8.353, 4.095, 1.476], [5.286, 7.841, 8.973], [4.118, 4.55, 3.035], [7.621, 8.529, 6.985], [8.651, 5.924, 9.446], [3.754, 7.705, 6.058], [1.473, 6.339, 8.669], [4.682, 3.339, 1.981], [4.696, 2.404, 8.62], [9.305, 1.379, 6.958], [6.836, 5.109, 6.803], [5.764, 1.131, 0.721], [2.274, 7.798, 8.79], [4.406, 1.63, 3.079], [1.288, 2.646, 5.331], [0.06, 2.184, 0.957], [5.69, 0.138, 6.272], [6.932, 7.743, 9.144], [4.663, 7.457, 0.961], [2.169, 0.902, 3.68], [5.339, 4.777, 5.698], [6.664, 6.017, 1.567], [2.386, 2.301, 0.076], [4.012, 9.357, 6.583], [9.117, 3.84, 6.606], [9.028, 9.387, 6.065], [9.448, 9.464, 1.569], [2.938, 0.14, 1.456], [4.806, 9.416, 8.276], [7.523, 6.804, 6.419], [0.49, 5.033, 4.912], [3.176, 4.435, 8.7], [5.117, 6.442, 4.951], [1.167, 0.414, 9.277], [3.81, 8.058, 7.835], [1.014, 0.098, 7.043], [5.466, 4.548, 7.636], [3.573, 6.721, 4.622], [6.216, 2.081, 4.622], [8.117, 6.818, 4.534], [0.856, 4.243, 0.054], [7.964, 8.068, 3.238], [2.971, 5.89, 3.253], [2.786, 4.427, 4.248], [8.638, 0.359, 3.142], [9.415, 8.093, 8.851], [7.686, 9.237, 1.964], [4.493, 6.577, 8.253], [5.544, 4.92, 4.013], [0.854, 8.325, 5.734], [3.069, 8.013, 1.176], [0.181, 6.733, 2.958], [7.144, 2.814, 7.718], [1.517, 7.571, 0.981], [0.814, 0.168, 3.096], [1.854, 6.893, 2.483], [7.966, 0.525, 9.166], [8.563, 7.513, 1.66], [6.622, 5.951, 5.197], [1.256, 8.226, 3.848], [4.42, 3.682, 4.658], [8.16, 2.051, 3.023], [9.251, 6.297, 6.924], [4.69, 6.219, 3.185], [6.822, 4.15, 3.317], [9.275, 8.845, 4.382], [8.835, 7.645, 5.989], [7.54, 0.651, 6.553], [2.452, 0.605, 6.186]], "N": [[5.417, 6.669, 1.929], [2.39, 0.884, 0.343], [8.015, 8.62, 8.536], [7.233, 4.764, 2.072], [5.185, 2.124, 1.745], [0.201, 5.096, 6.343], [7.221, 2.817, 3.816], [4.279, 5.205, 8.206], [1.49, 3.935, 4.613], [9.428, 0.864, 0.341], [3.414, 3.02, 8.945], [1.097, 8.842, 8.386], [3.324, 0.796, 2.768], [1.166, 2.937, 0.45], [0.205, 2.606, 6.301], [4.793, 2.24, 4.324], [9.304, 5.903, 4.058], [6.492, 1.089, 5.617], [9.096, 4.717, 0.399], [2.132, 1.484, 5.048], [9.533, 6.594, 8.448], [0.127, 8.09, 0.83], [5.027, 1.033, 9.035], [7.907, 1.488, 7.865], [1.866, 5.005, 8.952], [5.762, 3.159, 8.075], [7.547, 6.701, 0.536], [6.995, 0.44, 0.841], [8.715, 2.766, 1.88], [7.763, 3.895, 7.054]]}}, "run_times": ["melt and quenches on learned NEPs in LAMMPS, and an anneal on PET-MAD-S 1.6, 6 runs (100 atoms): 4,762 to 5,986 s each on 4 vCPUs (AMD EPYC).", "r²SCAN+rVV10 relaxation in VASP, 4 runs (100 atoms): 394 to 806 s each on 16 vCPUs (AMD EPYC, Intel Xeon).", "r²SCAN response to a field in VASP, 3 runs (100 atoms): 722 to 1,315 s each on 16 vCPUs (AMD EPYC, Intel Xeon).", "r²SCAN+rVV10 force constants in VASP, 3 runs (100 atoms): 449 to 705 s each on 16 vCPUs (AMD EPYC).", "r²SCAN+rVV10 elastic constants in VASP, 4 runs (100 atoms): 981 to 1,826 s each on 16 vCPUs (AMD EPYC).", "HSE06 levels in VASP, 3 runs (100 atoms): 64 to 85 s each on 16 vCPUs (AMD EPYC).", "r²SCAN optical spectrum in VASP, 3 runs (100 atoms): 141 to 306 s each on 16 vCPUs (AMD EPYC, Intel Xeon)."]}